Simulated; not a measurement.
{"formula": "C6H3Li2N3O7", "space_group": "P2_1", "property": "spin–orbit splittings at the band edges", "method": {"name": "r²SCAN with spin–orbit coupling", "program": "dft", "known_error": "In our tests on 11 semiconductors with no atom heavier than tellurium, r²SCAN's split-off energies were typically 5% under the measured ones (in Carrier and Wei, arXiv:cond-mat/0403409), while its gaps are usually too narrow, and its spin splittings have had only one test against measurement (Sakano et al., arXiv:1205.3005)."}, "notes": ["The bands, and so the gap, were made self-consistent with spin–orbit coupling, with no atom moved.", "Coordinates of k are in the reciprocal axes of the conventional cell.", "The remaining notes are on the crystal's structure and ground state.", "The gap in r²SCAN+rVV10 is typically 20 to 30% too narrow, by our tests."], "caution": "The crystal's structure or ground state is in some doubt; see the notes after the results.", "structure": {"cell": {"a": 4.637, "b": 15.447, "c": 5.984, "beta": 96.22}, "sites": [["Li", "2a", 0.1692, 0, 0.3032], ["Li", "2a", 0.2663, 0.9301, 0.8617], ["C", "2a", -0.0008, 0.261, 0.0615], ["C", "2a", 0.1037, 0.1764, 0.1024], ["C", "2a", 0.0597, 0.3234, 0.8754], ["C", "2a", 0.1444, 0.6689, 0.5857], ["C", "2a", 0.2541, 0.7518, 0.6304], ["C", "2a", 0.2954, 0.1227, 0.9631], ["O", "2a", 0.0812, 0.8911, 0.1407], ["O", "2a", -0.0097, 0.4705, 0.4049], ["O", "2a", 0.3112, 0.0446, 1.0066], ["O", "2a", 0.2507, 0.3038, 0.744], ["O", "2a", 0.4282, 0.1602, 0.8147], ["O", "2a", 0.3659, 0.4154, 0.2729], ["O", "2a", 0.4146, 0.491, 0.5815], ["N", "2a", -0.0278, 0.6321, 0.7203], ["N", "2a", 0.1824, 0.7961, 0.8049], ["N", "2a", 0.2616, 0.4588, 0.4197], ["H", "2a", 0.2006, 0.6321, 0.4426], ["H", "2a", 0.3428, 0.2367, 0.7814], ["H", "2a", 0.4002, 0.7832, 0.5257]], "relaxed_in": "r²SCAN+rVV10", "starting_structure": "a measured one from the Crystallography Open Database"}, "values": {"r²SCAN_gap_without_the_coupling_eV": 2.86, "r²SCAN_gap_with_the_coupling_eV": 2.86, "valence_top_at": "zone-boundary point k = (0.5, 0, 0)", "conduction_bottom_at": "zone-boundary point k = (0, 0, 0.5)", "valence_spin_splitting_meV": 0, "valence_spin_splitting_coefficient_α_eV_Å": "under 0.05", "conduction_spin_splitting_meV": 0, "conduction_spin_splitting_coefficient_α_eV_Å": "under 0.05"}, "ground_state": {"method": "r²SCAN+rVV10", "program": "dft", "energy_above_hull_meV_per_atom": 351, "magnetic_order": "none"}, "notes_on_the_results": {"notes": ["Without the coupling, neither edge is a threefold level that lies clear of the other bands, so no split-off energy is given.", "Spins at the valence edge: the band's two branches lie within 1 meV of each other. Near the zone-boundary point k = (0.5, 0, 0) they have no splitting that is linear in k, or one with a coefficient under 0.05 eV Å.", "Spins at the conduction edge: the band's two branches lie within 1 meV of each other. Near the zone-boundary point k = (0, 0, 0.5) they have no splitting that is linear in k, or one with a coefficient under 0.05 eV Å.", "The remaining notes are on the crystal's structure and ground state.", "Its volume ends 5% smaller than in the measured structure from which it began."]}, "run_times": {"this_property": ["r²SCAN single point (42 atoms, 20 k-points): 26 s on 4 vCPUs (AMD EPYC).", "r²SCAN single point (42 atoms, 96 k-points): 25 s on 16 vCPUs (AMD EPYC).", "r²SCAN single point with band energies, 3 runs (42 atoms, 20 k-points): from 11 s (bands at 10 k-points) to 26 s (bands at 80 k-points) on 16 vCPUs (AMD EPYC), summing to 56 s.", "r²SCAN+SOC single point with band energies (42 atoms, 20 k-points, with a search for the band edges over many further k-points): 89 s on 16 vCPUs (AMD EPYC).", "Together these used 47 vCPU-minutes."]}}